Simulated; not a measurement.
{"formula": "MgHfCoRh", "space_group": "P4mm", "property": "magnetic moments under pressure", "method": {"name": "r²SCAN, from cells of slightly less and more volume with the shape and atoms relaxed, at 0 K", "program": "dft", "known_error": "In our tests of r²SCAN on three strongly magnetic metals, the net moment's fall with pressure was within 12% of the measured one in two of them, but three times too small in YFe₂, and in 29 crystals whose d ln m/d ln V was 1 or more, another meta-GGA found no magnetic order in half, and typically differed by a factor of two in the rest."}, "notes": ["The values leave out spin–orbit coupling.", "The remaining notes are on the crystal's structure and ground state.", "r²SCAN puts the magnetic metals Cr, Fe and Co too low in energy beside many of their compounds, so one that has been made can seem unstable, most of all where that element is among its competing phases.", "r²SCAN can give a metal moments that are too large, or that the real one lacks, and can choose the wrong order."], "values": {"log_moment_slope_with_log_volume": 2.49, "hydrostatic_bulk_modulus_GPa": 123}, "structure": {"cell": {"a": 3.169, "c": 6.164}, "sites": [["Mg", "1a", 0, 0, 0], ["Hf", "1a", 0, 0, 0.4877], ["Co", "1b", 0.5, 0.5, 0.2514], ["Rh", "1b", 0.5, 0.5, 0.742]], "relaxed_in": "r²SCAN", "starting_structure": "a calculated one from the Alexandria database"}, "ground_state": {"method": "r²SCAN", "program": "dft", "energy_above_hull_meV_per_atom": 63, "magnetic_order": "antiferromagnetic"}, "notes_on_the_results": {"notes": ["With 2% less and more volume (steps of 0.02 in ln V), and the shape and atoms relaxed, in the same magnetic order, the pressure changes by +2.58 and −2.32 GPa, which is a bulk modulus of 123 GPa. Each 1% of volume changes a by 0.29% and c by 0.42%.", "The integral of the spin density's size, which is 0.42 μB per atom, changes by −5.04% when squeezed and by +4.90% when stretched, so d ln m/d ln V is 2.49."]}, "run_times": {"this_property": ["r²SCAN relaxation in a fixed cell, 5 runs (8 atoms, 676 k-points, spin-polarised): from 12 s (3 steps) to 53 s (4 steps) on 16 vCPUs, summing to 2.8 min."]}}